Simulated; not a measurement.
{"film": "amorphous AlN", "guest": "Bi", "charge": "+1", "method": "Plane-wave PAW DFT in our DFT code, at Γ, in fixed periodic cells with one added atom of the guest. Many starts were proposed by a learned potential, and r²SCAN found every structure here, with a cutoff of 330 eV, coarse grids and a held total spin. Energies are single points at those structures, with a free spin and the program's search for lower electronic states, in r²SCAN, r²SCAN+rVV10 and PBEsol at 570 eV, and in HSE06 and DD-PBE0 at 510 eV. (The cutoffs are smooth, and the program's warnings quote their upper ends, 10% higher.) Another method may prefer another site, spin or path than r²SCAN's. DD-PBE0 is PBE0 with 1/ε∞ of exact exchange, here 0.23. A full shell with a wide gap was tested for a magnetic state only in r²SCAN. There is no spin–orbit coupling, and no thermal or zero-point term. A cell's highest filled and lowest empty Kohn–Sham levels are given where they lie at the guest, shifted for its images, which can put them outside the gap.", "cells": "The film is modelled by 6 periodic cells, with no surface, which were chosen from 12 for a low energy and a wide gap. First the learned potential PET-MAD-S 1.6 quenched them from the melt at a median rate of about 100 K/ps, with springs to keep hot anions from pairing. r²SCAN, in an earlier build of our DFT code, then aged each by keeping whichever of over 100 local disturbances lowered it, and r²SCAN+rVV10 relaxed it to zero stress. This record uses 3 of them.", "check_against_measurements": "This film and charge haven't been checked. In the method's main check, which it missed, singly charged ions' barriers in SiO₂ and As₂Se₃ were about a quarter too low. Six looser comparisons were from 56% too low to 31% too high, and four disputed or doubtful measurements were missed by factors of 2 to 9.", "known_errors": "Cells' barriers scatter by a median 21% of their mean. A missed chain leaves a barrier too high, and a missed site too low. Searched twice as hard from another seed, 11 barriers under 2.8 eV moved by a mean of 7% (37% at worst). Higher ones are usually too high: 11 moved by a mean of 12% (39% at worst), mostly downwards. The RPA, at r²SCAN's structures, differed from 113 full shells' barriers by a mean of 4%, and VASP's r²SCAN from 14 barriers by 1%. In cells four times as large, 9 barriers at charge +1 moved by a mean of 1.4%, and 3 other saddles weren't found again. Real films have rarer and deeper traps, and other defects, than a few small cells do.", "film_alone": {"atoms_in_a_cell": {"Al": 54, "N": 54}, "density_g_per_cm3": 3.11, "r²SCAN_permittivity_at_Γ_as_a_median_of_three_cells": {"static": 9.71, "optical": 4.26}, "gap_at_Γ_eV": {"r²SCAN": 2.81, "r²SCAN+rVV10": 2.77, "PBEsol": 2.27, "HSE06": 3.54, "DD-PBE0": 4.12}}, "definitions": "A cell's barrier is the highest top on the lowest chain of hops found that takes the guest from its lowest site to a site at least 10 Å away, and counts from the lowest site. The search, in r²SCAN, pulled the guest from the low sites in many directions, ran elastic bands between some of them, converged the saddles that mattered, and relaxed to both sides of each. The other methods were run only at the first site and r²SCAN's one or two highest tops, so they can miss their own highest. It's that atom's own barrier, with no field and no other defect. The charge is the whole cell's, and the barrier has no correction for its images. The film's strain energy is that of its atoms as they stand, with the guest taken away, over the untouched film. Its lasting change compares the last site with the first, each emptied and relaxed. Two of the film's atoms count as bonded up to 0.33 Å over their covalent radii's sum, unless both are Si, Ge, B or P and they share two or more N, O or C neighbours. A bond is listed as broken or made only if their distance also changes by over 0.5 Å, and a metal's contacts with metals, Si or Ge aren't listed.", "this_charge's_mean_energy_over_the_stablest_at_mid-gap_eV": {"r²SCAN": 0.0, "HSE06": 0.0}, "mean_barrier_eV": {"r²SCAN": 5.4, "r²SCAN+rVV10": 5.41, "PBEsol": 5.09, "HSE06": 5.39, "DD-PBE0": 5.38}, "methods_spread_percent_of_r²SCAN's": 6, "methods_agree_on_the_cells'_order": true, "rates": {"about": "log₁₀ of the rate a second of such a move, from each method's mean barrier, with an assumed prefactor of 10¹³ a second, no field, and the film and the charge unchanged. An error of 0.2 eV is 1.5 powers of ten at 400 °C.", "100 °C": {"r²SCAN": -59.9, "r²SCAN+rVV10": -60.1, "PBEsol": -55.7, "HSE06": -59.8, "DD-PBE0": -59.7, "r²SCAN's_slowest_and_fastest_cells": [-67.7, -53.7]}, "400 °C": {"r²SCAN": -27.4, "r²SCAN+rVV10": -27.5, "PBEsol": -25.1, "HSE06": -27.4, "DD-PBE0": -27.3, "r²SCAN's_slowest_and_fastest_cells": [-31.7, -23.9]}}, "by_cell": {"cell 1": {"search": "6 paths that a learned potential proposed, 290 pulls and 14 bands met 73 sites and 20 converged saddles, in 8,772 force calls, of which the last 4,712 gained little or nothing.", "barrier_eV": {"r²SCAN": 5.28, "r²SCAN+rVV10": 5.23, "PBEsol": 4.77, "HSE06": 5.25, "DD-PBE0": 5.23}, "r²SCAN": {"lowest_site": {"film's_bonds_changed": {"broken": {"Al–N": 4}, "made": {"Al–N": 5}}, "neighbours_Å": "N 2.17, N 2.28, Al 2.63, Al 2.90, Al 3.21", "guest's_Bader_charge_e": 0.23, "cell's_moment_μB": 0, "highest_filled_level": {"over_the_film's_valence_edge_eV": 0.47, "share_on_the_guest": 0.38}, "lowest_empty_level": {"over_the_film's_valence_edge_eV": 2.72, "share_on_the_guest": 0.29}, "film's_strain_energy_eV": 3.73, "atoms_within_3.6_Å_of_the_guest_xyz": "N 1.82 -0.89 0.77; N -1.63 -0.27 1.57; Al 0.03 2.55 -0.62; Al 0.56 -0.99 -2.67; Al -2.51 -1.42 0.36; Al 1.65 -0.47 2.53; N -2.84 -0.55 -1.29; N -1.74 2.45 -1.08; Al -2.20 0.98 -2.13; N -1.38 -2.93 0.30; Al 2.20 -2.43 -0.28; N -0.79 0.27 -3.23; N 1.14 -2.59 -1.84; N 0.37 -1.80 2.93; Al 3.47 -0.15 0.38; Al 0.06 -3.16 1.63; N 1.06 2.63 -2.15"}, "highest_top": {"distance_from_the_lowest_site_Å": 6.2, "film's_bonds_changed_since_then": {"broken": {"Al–N": 7}, "made": {"Al–N": 5}}, "neighbours_Å": "N 2.19, N 2.20, Al 2.60, Al 2.79", "guest's_Bader_charge_e": 0.18, "cell's_moment_μB": 0, "film's_strain_energy_eV": 4.94, "atoms_within_3.6_Å_of_the_guest_xyz": "N 1.49 1.03 1.24; N -2.00 0.87 0.23; Al -1.13 -1.86 -1.42; Al 0.58 -0.32 -2.71; Al 2.14 -0.74 1.64; Al 1.76 2.17 -0.27; N 0.68 -2.10 -1.77; Al -2.15 -0.03 1.87; Al -2.33 0.74 -1.65; Al -1.47 2.63 0.17; N 1.08 -2.44 1.44; N -1.42 -0.54 -2.64; Al 0.28 1.55 2.62; N 2.25 1.10 -1.77; Al 1.77 -2.60 -0.31; N -0.56 -0.04 3.20; N -1.93 -2.64 -0.04; N 0.24 3.24 -0.42; N 3.06 -1.25 0.09; Al -0.70 -2.96 1.54"}, "hops": [{"top_eV": 4.97, "neighbours_at_the_top_Å": "N 2.04, N 2.38, Al 2.58, N 2.62, Al 2.84, Al 2.90", "next_site_eV": 4.62, "neighbours_there_Å": "N 2.09, N 2.36, Al 2.56, Al 2.58, N 2.61, N 2.71", "guest_moves_Å": 3.1, "film's_largest_move_Å": 1.5, "lesser_sites_passed": 2}, {"top_eV": 5.24, "neighbours_at_the_top_Å": "N 2.04, N 2.44, N 2.49, Al 2.57, Al 2.65, Al 2.73, N 2.75", "next_site_eV": 4.06, "neighbours_there_Å": "N 2.06, N 2.44, N 2.49, Al 2.56, N 2.71, Al 2.71, Al 2.72", "guest_moves_Å": 0.4, "film's_largest_move_Å": 1.4}, {"top_eV": 4.87, "neighbours_at_the_top_Å": "N 2.31, N 2.32, Al 2.54, Al 2.60, N 2.62, Al 2.66", "next_site_eV": 4.12, "neighbours_there_Å": "N 2.22, N 2.24, Al 2.64, N 2.65, Al 2.98, Al 3.01", "guest_moves_Å": 1.9, "film's_largest_move_Å": 1.2, "lesser_sites_passed": 1}, {"top_eV": 5.28, "neighbours_at_the_top_Å": "N 2.19, N 2.20, Al 2.60, Al 2.79", "next_site_eV": 0.99, "neighbours_there_Å": "N 2.34, N 2.42, N 2.47, Al 2.68", "guest_moves_Å": 4.3, "film's_largest_move_Å": 2.5, "lesser_sites_passed": 2}, {"top_eV": 4.26, "neighbours_at_the_top_Å": "N 2.26, N 2.42, N 2.68, Al 2.70, Al 2.93, Al 3.04, Al 3.17", "next_site_eV": 1.99, "neighbours_there_Å": "N 2.23, N 2.26, Al 2.66, Al 3.01", "guest_moves_Å": 1.2, "film's_largest_move_Å": 3.2, "lesser_sites_passed": 1}, {"top_eV": 2.62, "neighbours_at_the_top_Å": "N 2.27, N 2.28, Al 2.76, Al 3.04", "next_site_eV": 2.22, "neighbours_there_Å": "N 2.23, N 2.31, Al 2.64, Al 2.70, Al 2.98, Al 3.23", "guest_moves_Å": 1.3, "film's_largest_move_Å": 1.0, "lesser_sites_passed": 1}], "film's_bonds_changed_at_the_end": {"broken": {"Al–N": 5}, "made": {"Al–N": 6}}, "lasting_change_in_the_film_eV": 1.36}}, "cell 2": {"search": "11 paths that a learned potential proposed, 530 pulls and 15 bands met 176 sites and 64 converged saddles, in 18,335 force calls, of which the last 3,709 gained little or nothing.", "barrier_eV": {"r²SCAN": 4.94, "r²SCAN+rVV10": 5.01, "PBEsol": 4.71, "HSE06": 4.91, "DD-PBE0": 4.89}, "r²SCAN": {"lowest_site": {"film's_bonds_changed": {"broken": {"Al–N": 8}, "made": {"Al–N": 7}}, "neighbours_Å": "N 2.19, N 2.33, Al 2.60, N 2.79, Al 2.99", "guest's_Bader_charge_e": 0.4, "cell's_moment_μB": 0, "highest_filled_level": {"over_the_film's_valence_edge_eV": 0.44, "share_on_the_guest": 0.27}, "film's_strain_energy_eV": 2.63, "atoms_within_3.6_Å_of_the_guest_xyz": "N 1.03 -1.47 1.25; N 1.34 -0.61 -1.80; Al -1.43 -2.07 -0.65; N -0.82 1.37 -2.29; N 2.73 0.65 0.52; Al -0.16 -0.37 -2.84; Al 1.62 1.78 1.79; Al 2.59 0.74 -1.36; N -2.67 -1.51 0.62; Al 0.71 -0.84 2.97; Al 2.86 -1.13 1.00; Al 0.16 2.89 -1.65; N -1.52 -1.66 -2.49; N -1.13 -0.29 3.15; N -2.73 1.62 1.13; N -0.22 2.61 2.22; Al -3.48 0.13 0.13; Al -1.64 1.46 2.77; Al 2.11 -2.37 -1.64; N 1.98 2.57 -1.54"}, "highest_top": {"distance_from_the_lowest_site_Å": 10.5, "film's_bonds_changed_since_then": {"broken": {"Al–N": 11}, "made": {"Al–N": 12}}, "neighbours_Å": "N 2.30, N 2.42, Al 2.47, N 2.72, Al 2.73, Al 3.00", "guest's_Bader_charge_e": 0.29, "cell's_moment_μB": 0, "highest_filled_level": {"over_the_film's_valence_edge_eV": 1.01, "share_on_the_guest": 0.32}, "lowest_empty_level": {"over_the_film's_valence_edge_eV": 2.42, "share_on_the_guest": 0.29}, "film's_strain_energy_eV": 4.05, "atoms_within_3.6_Å_of_the_guest_xyz": "N 0.19 1.69 1.55; N 1.00 0.59 -2.13; Al -1.39 1.96 0.61; N -0.42 -2.63 0.54; Al 2.31 -0.58 -1.34; Al 0.07 -0.96 -2.75; Al 1.32 -2.69 -0.22; N 2.59 -1.50 0.36; Al -0.83 -1.92 2.28; N -1.56 -1.68 -2.25; N -3.23 0.35 -0.24; N 1.35 -2.15 -2.06; N -2.26 -0.73 2.29; Al 2.37 -0.89 2.13; Al 0.11 0.82 3.20; Al -2.70 -0.22 -1.92; N 0.67 -1.01 3.10; Al 1.29 2.37 -2.16; Al -1.61 -3.03 -0.87; N -1.90 2.86 -0.90; Al 1.03 3.27 1.07"}, "hops": [{"top_eV": 4.82, "neighbours_at_the_top_Å": "N 2.07, N 2.18, Al 2.49, Al 3.07", "next_site_eV": 3.35, "neighbours_there_Å": "N 2.21, N 2.46, N 2.46, Al 2.48, Al 2.78, Al 3.02", "guest_moves_Å": 3.6, "film's_largest_move_Å": 1.5, "lesser_sites_passed": 2}, {"top_eV": 4.27, "neighbours_at_the_top_Å": "N 2.23, N 2.46, N 2.48, Al 2.49, Al 2.81, Al 3.02", "next_site_eV": 3.42, "neighbours_there_Å": "N 2.19, N 2.45, Al 2.50, N 2.62, Al 2.84, Al 2.94, Al 3.24", "guest_moves_Å": 0.3, "film's_largest_move_Å": 1.5}, {"top_eV": 4.28, "neighbours_at_the_top_Å": "N 2.31, N 2.37, N 2.60, Al 2.71, Al 2.79, Al 2.94", "next_site_eV": 3.75, "neighbours_there_Å": "N 2.17, Al 2.62, N 2.63, Al 2.83, Al 2.95, Al 2.96", "guest_moves_Å": 2.3, "film's_largest_move_Å": 1.5, "lesser_sites_passed": 1}, {"top_eV": 4.88, "neighbours_at_the_top_Å": "N 2.45, N 2.47, N 2.64, Al 2.65, Al 2.74, Al 2.74, Al 3.14", "next_site_eV": 2.67, "neighbours_there_Å": "N 2.17, N 2.29, N 2.62, Al 2.65, Al 3.05", "guest_moves_Å": 1.8, "film's_largest_move_Å": 2.5, "lesser_sites_passed": 2}, {"top_eV": 3.96, "neighbours_at_the_top_Å": "N 2.23, N 2.35, Al 2.75, N 2.77, Al 2.84, Al 3.17", "next_site_eV": 2.13, "neighbours_there_Å": "N 2.38, Al 2.57, N 2.61, Al 2.62, N 2.75, Al 2.86, Al 3.00, Al 3.14", "guest_moves_Å": 3.9, "film's_largest_move_Å": 2.6, "lesser_sites_passed": 4}, {"top_eV": 4.94, "neighbours_at_the_top_Å": "N 2.30, N 2.42, Al 2.47, N 2.72, Al 2.73, Al 3.00", "next_site_eV": 3.17, "neighbours_there_Å": "N 2.27, N 2.31, Al 2.71, N 2.76, Al 3.06, Al 3.06", "guest_moves_Å": 3.9, "film's_largest_move_Å": 2.2, "lesser_sites_passed": 3}], "film's_bonds_changed_at_the_end": {"broken": {"Al–N": 12}, "made": {"Al–N": 13}}, "lasting_change_in_the_film_eV": 3.16}}, "cell 3": {"search": "4 paths that a learned potential proposed, 165 pulls and 24 bands met 78 sites and 22 converged saddles, in 8,886 force calls, of which the last 4,986 gained little or nothing.", "barrier_eV": {"r²SCAN": 5.97, "r²SCAN+rVV10": 5.99, "PBEsol": 5.79, "HSE06": 6.01, "DD-PBE0": 6.01}, "r²SCAN": {"lowest_site": {"film's_bonds_changed": {"broken": {"Al–N": 4}, "made": {"Al–N": 5}}, "neighbours_Å": "N 2.32, N 2.36, N 2.47, Al 2.69, Al 3.05, Al 3.19", "guest's_Bader_charge_e": 0.32, "cell's_moment_μB": 0, "highest_filled_level": {"over_the_film's_valence_edge_eV": -0.31, "share_on_the_guest": 0.27}, "lowest_empty_level": {"over_the_film's_valence_edge_eV": 2.2, "share_on_the_guest": 0.25}, "film's_strain_energy_eV": 2.94, "atoms_within_3.6_Å_of_the_guest_xyz": "N 1.41 -1.53 -1.02; N -0.93 2.16 0.06; N 0.13 1.02 -2.24; Al -1.61 -1.56 -1.49; Al 1.26 -0.43 -2.58; Al 0.31 -2.94 -0.41; Al 0.22 2.66 -1.39; Al 0.13 2.62 1.50; N -0.45 -2.72 1.29; Al -2.15 -1.71 1.34; Al -2.61 1.56 0.79; Al 2.91 -1.29 0.17; Al 1.69 0.33 2.69; N -2.46 0.09 2.05; N 1.84 1.98 1.82; N 0.15 -0.51 3.31; N 2.44 -1.21 2.02; Al 0.79 -2.12 2.62; N -3.04 -1.78 -0.31; Al -1.54 1.02 -3.03; Al 2.91 2.05 0.29"}, "highest_top": {"distance_from_the_lowest_site_Å": 2.0, "film's_bonds_changed_since_then": {"broken": {"Al–N": 4}, "made": {"Al–N": 3}}, "neighbours_Å": "N 2.02, Al 2.44, Al 2.44", "guest's_Bader_charge_e": 0.05, "cell's_moment_μB": 0, "lowest_empty_level": {"over_the_film's_valence_edge_eV": 1.17, "share_on_the_guest": 0.42}, "film's_strain_energy_eV": 8.39, "atoms_within_3.6_Å_of_the_guest_xyz": "N 1.02 -1.18 1.29; Al 0.66 1.55 -1.76; Al -2.15 0.98 0.61; Al -0.53 -2.22 1.38; N -1.75 -2.26 -0.29; N 0.37 0.00 -2.94; Al 2.50 -0.24 1.87; N -0.48 2.80 -1.39; N -2.92 0.94 -1.12; Al 2.13 -2.53 0.27; N 2.56 -1.61 -1.40; N -1.55 2.62 1.40; N 2.40 1.47 -1.88; Al 2.24 -0.26 -2.60; N -1.23 -1.51 2.92"}, "hops": [{"top_eV": 5.97, "neighbours_at_the_top_Å": "N 2.02, Al 2.44, Al 2.44", "next_site_eV": 4.07, "neighbours_there_Å": "N 2.31, N 2.51, N 2.58, N 2.59, Al 2.68, Al 2.76, Al 2.76, Al 2.94, Al 2.96", "guest_moves_Å": 3.6, "film's_largest_move_Å": 1.9, "lesser_sites_passed": 2}, {"top_eV": 5.1, "neighbours_at_the_top_Å": "N 2.31, N 2.40, N 2.43, Al 2.58, Al 2.67, Al 2.69, Al 2.71", "next_site_eV": 2.79, "neighbours_there_Å": "N 2.13, N 2.15, Al 2.62, Al 2.71, Al 2.77", "guest_moves_Å": 1.6, "film's_largest_move_Å": 0.9}, {"top_eV": 5.24, "neighbours_at_the_top_Å": "N 2.16, N 2.23, N 2.54, Al 2.63, Al 2.76, Al 2.78", "next_site_eV": 3.87, "neighbours_there_Å": "N 2.20, N 2.31, N 2.36, Al 2.62, Al 2.69", "guest_moves_Å": 1.6, "film's_largest_move_Å": 2.3}, {"top_eV": 4.24, "neighbours_at_the_top_Å": "N 2.11, N 2.54, N 2.55, Al 2.58, Al 2.72, Al 2.82", "next_site_eV": 0.57, "neighbours_there_Å": "N 2.36, N 2.47, N 2.54, Al 2.85, Al 2.88, Al 3.13, Al 3.16", "guest_moves_Å": 3.3, "film's_largest_move_Å": 1.6}, {"top_eV": 5.13, "neighbours_at_the_top_Å": "N 2.18, N 2.47, N 2.65, Al 2.65, N 2.69, Al 2.70, Al 2.70, Al 2.72, Al 2.77, Al 2.90, Al 2.91", "next_site_eV": 3.15, "neighbours_there_Å": "N 2.27, Al 2.54, N 2.63, N 2.69, Al 2.73, Al 2.86", "guest_moves_Å": 4.6, "film's_largest_move_Å": 1.7, "lesser_sites_passed": 8}, {"top_eV": 3.46, "neighbours_at_the_top_Å": "N 2.37, N 2.41, Al 2.58, Al 2.67, Al 2.76, Al 2.79", "next_site_eV": 3.45, "neighbours_there_Å": "N 2.38, N 2.39, Al 2.58, Al 2.64, N 2.74, Al 2.75, Al 2.81", "guest_moves_Å": 0.5, "film's_largest_move_Å": 0.7}], "film's_bonds_changed_at_the_end": {"broken": {"Al–N": 6}, "made": {"Al–N": 5}}, "lasting_change_in_the_film_eV": -0.48}}}, "doubts": ["Some of these results are doubtful; see the notes after them."], "notes_on_the_results": {"doubts": ["In cell 1 the guest leaves the film damaged, so a lower way probably exists, which may be a collective one.", "In cell 2 the guest leaves the film damaged, so a lower way probably exists, which may be a collective one."]}, "run_times": ["further relaxations at one charge, in r²SCAN at the searches' cutoff, in our DFT code, 3 runs (109 atoms): 41 to 64 s each on one H100.", "a stretch of the search for hops, in r²SCAN at the searches' cutoff, in our DFT code, 7 runs (109 atoms): 308 to 799 s each on one H100.", "searches for saddles and their ends with a learned potential, and not DFT, 6 runs (109 atoms): 390 to 576 s each on one shared H100.", "saddles from proposed paths, in r²SCAN at the searches' cutoff, in our DFT code, 3 runs (109 atoms): 84 to 209 s each on one H100.", "single points in r²SCAN, with the search for lower states, in our DFT code, 12 runs (108 to 109 atoms): 97 to 507 s each on 8 vCPUs (AMD EPYC 9755).", "single points in r²SCAN, then r²SCAN+rVV10, then PBEsol, with the search for lower states, in our DFT code, 8 runs (109 atoms): 101 to 308 s each on 8 vCPUs (AMD EPYC 9755).", "single points in HSE06, then DD-PBE0, with the search for lower states, in our DFT code, 8 runs (109 atoms): 21 to 34 s each on one H100.", "relaxations of the film with the guest taken out, in r²SCAN at the searches' cutoff, in our DFT code, 3 runs (108 atoms): 164 to 204 s each on 4 vCPUs (AMD EPYC 9755).", "bands that could complete a lower chain, in r²SCAN at the searches' cutoff, in our DFT code, 2 runs (109 atoms): 53 to 61 s each on one H100."]}